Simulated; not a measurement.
{"subject": "Diffusion of one Ni adatom on one layer of pseudomorphic Ni on Ru(0001)", "series": ["Adatoms on one layer of pseudomorphic Ni on Ru(0001), in which the adatom changes", "Ni adatoms on Ru(0001), with a pseudomorphic cap beneath them, in which the cap changes"], "substrate": "The cell has Ni₁₆Ru₄₈ and one adatom, in 10.76 × 10.76 Å at 60°, and is 21.9 Å high. It was cut from the hcp crystal (a = 2.691 Å in PBEsol, and r²SCAN+rVV10's c/a of 1.577), with close-packed rows along x, and its lowest 32 atoms are held. The added element's arrangement is a chosen model, begun on the sites that continue the metal's own stacking, and wasn't compared with others, such as mixed, clustered or misfitted ones. The clean slab was relaxed in each semilocal method, also from one random shake, which found nothing lower by over 0.02 eV. No other reconstruction was tried, whatever the real face does.", "method": {"PBEsol": "Plane-wave PAW in the DFT code, with a cutoff of 420 eV (the middle of a smooth one), 3 × 3 k-points centred on Γ, Gaussian smearing of 0.15 eV extrapolated to zero, and a dipole correction. Spin is collinear, with a free moment. Each site and saddle is converged to 0.03 eV/Å on DFT's own forces, and each saddle's DFT curvature along its path is negative or nearly zero, unless a doubt says otherwise. Forces had an SCF tolerance of 1e-6 eV an atom, which is looser than the default. Each energy had the default, and the program's search for lower electronic states. In a magnetic slab that search keeps the order of the slab's moments.", "r²SCAN+rVV10": "Converged in the same way at its own lattice constant (+0.2%), with a cutoff of 510 eV. Its points began at PBEsol's, and it had no search of its own for other sites or paths.", "RPBE": "Converged in the same way at its own lattice constant (+1.6%), with a cutoff of 420 eV. Its points began at PBEsol's, and it had no search of its own for other sites or paths.", "search": "The learned potential PET-OMat-S v1.0.0 and then PET-MAD-S v1.6.0, corrected to this case's 16 PBEsol points, proposed the structures. From 6 unlike places it found 2 sites and traced 2 paths between sites, and 2 exchanges with one surface atom, of which DFT followed the lowest if it came within about 0.6 eV of the hops. Every energy here is DFT's, but which sites a saddle joins, and the stability of each point in other directions, rest on that corrected potential.", "left_out": "The energies have no zero-point or thermal part, and no spin–orbit coupling. The cell is neutral, and the surface has no defects but those named."}, "known_errors": ["No measurement on a strained, capped, alloyed or partly covered metal was compared. Against 87 measured barriers on flat faces, mostly of metals, r²SCAN+rVV10's median error is 26% (0.08 eV), more often too high than too low, which misses our mark of 20%. Between cases that share an adatom or a substrate and differ by over 0.1 eV, it has the right order in 169 of 186 pairs, with a mean error of 47% of the mean difference. The measurements have errors too, and those of different laboratories sometimes differ severalfold. On the 67 that all three have, the median errors are 25% in r²SCAN+rVV10, 26% in PBEsol and 19% in RPBE.", "Against 26 measured adsorption energies of metal atoms, nearly all on metals, r²SCAN+rVV10's median error is 26% (0.53 eV; always guessing the measured median gives 15%), and it binds too strongly in 21. That misses our mark of 10%.", "A harder search from other starts, begun on another potential, was made for 24 random cases of this sort. It changed none of 31 barriers by over 0.03 eV, and 2 more had a value in only one of the searches. Rearranged structures are only met by chance, and it met one over 0.1 eV below the usual search's lowest in 1 of those cases. In one its lowest site was 1.6 eV (20%) higher.", "In 15 random cases on flat metals, two more layers with a finer k-mesh and more vacuum changed barriers by a mean of 0.01 eV (2% of their mean size) and at most 0.03 eV, and adsorption energies by a mean of 0.04 eV (1% or less of their mean size) and at most 0.14 eV. In 1 case the larger cell gave no barrier. In one more the two cells' lowest sites were unlike structures, 2.8 eV apart.", "In 11 random cases on flat metals, a wider cell changed barriers by a mean of 0.01 eV (3% of their mean size) and at most 0.07 eV, and adsorption energies by a mean of 0.04 eV (1% of their mean size) and at most 0.11 eV. In one more the two cells' lowest sites were unlike structures, 1.1 eV apart."], "meanings": "An adsorption energy is from the clean slab and the free atom, and is negative where the atom binds. A barrier for hopping is the highest saddle on the lowest route that was found from the adatom's lowest site to a copy of it, less that site's energy. A structure counts as rearranged, and not as a site, if an atom of the slab has left its place, or if the adatom lies over 2 Å below where it would touch the slab from above (by covalent radii). In an exchange the adatom takes a surface atom's place, and that atom becomes the adatom. Its barrier also counts from the lowest site.", "doubts": ["Some of these results are doubtful; see the notes after them."], "energies_eV": {"barrier for hopping, in the easiest direction": {"PBEsol": 0.345, "r²SCAN+rVV10": 0.312, "RPBE": 0.106}, "barrier for exchange with a surface atom": {"PBEsol": 0.426, "r²SCAN+rVV10": 0.313, "RPBE": 0.399}, "adsorption energy": {"PBEsol": -4.404, "r²SCAN+rVV10": -3.821, "RPBE": -3.093}}, "agreement_between_methods": ["The barrier for hopping spans 0.239 eV among these 3 methods, or 94% of their mean size.", "The adsorption energy spans 1.311 eV among these 3 methods, or 35% of their mean size.", "Of the easiest hop and exchange, the easiest hop is lower in PBEsol and RPBE, while the two lie within 0.02 eV in r²SCAN+rVV10.", "They agree on the sign of each energy that more than one of them gives."], "rates_per_second": {"about": "At 25, 100, 250 and 400 °C, for crossing one copy of that saddle from the site that its barrier counts from, by transition-state theory with no tunnelling or recrossing. Every method takes PBEsol's prefactors, which treat the adatom alone, on a held slab, as a quantum harmonic oscillator. The prefactors haven't been checked against measurements, and an error of 0.1 eV in a barrier changes a rate 49-fold at 25 °C and 5.6-fold at 400 °C.", "hopping, in the easiest direction": {"prefactor": "6.4e12, 6.2e12, 6.2e12, 6.1e12 (from vibrations of 4.0, 6.7 and 6.7 THz at the site, and 4.9 and 6.0 THz across the saddle)", "note": "The barrier is under 3 kT from 250 °C in RPBE. The motion is then no longer by separate hops, and the rate is only a scale.", "PBEsol": "9.4e6, 1.4e8, 2.9e9, 1.6e10", "r²SCAN+rVV10": "3.4e7, 3.8e8, 6.1e9, 2.8e10", "RPBE": "1.0e11, 2.3e11, 5.9e11, 9.8e11", "fastest_over_slowest": "1.1e4, 1.7e3, 2.0e2, 62"}, "exchange with a surface atom": {"prefactor": "6.4e12, 6.2e12, 6.2e12, 6.1e12 (assumed to be that for hopping in the easiest direction, so these rates may be tenfold off or more)", "PBEsol": "4.0e5, 1.1e7, 4.8e8, 4.0e9", "r²SCAN+rVV10": "3.3e7, 3.7e8, 5.9e9, 2.8e10", "RPBE": "1.1e6, 2.6e7, 8.8e8, 6.3e9", "fastest_over_slowest": "81, 34, 12, 7"}}, "routes_in_PBEsol": {"barrier for hopping, in the easiest direction": "Routes of this height span the whole plane. On the corrected potential one of them has 2 moves, of 1.8 and 1.8 Å, and advances by (2.7, 0.0) Å.", "barrier for exchange with a surface atom": "On the corrected potential the Ni atom that is pushed out ends 3.1 Å from where the adatom was."}, "sites_and_saddles_in_PBEsol": {"lowest site": {"place": "an hcp hollow (above an atom of the second layer)", "nearest_neighbours_A": "3 Ni at 2.17, 1 Ru at 2.52", "height_over_the_clean_slab's_outermost_atom_A": 0.59, "most_displaced_atom_of_the_slab": "Ni, by 0.55 Å", "adatom's_Bader_charge_e": -0.06, "adatom's_Hirshfeld_moment_muB_along_the_top_layer's": 0.4, "change_in_the_work_function_eV": 0.07, "atoms_around_the_adatom_A": "Ni 0.00 0.00 0.00; Ni -1.82 -1.05 -0.54; Ni 1.82 -1.05 -0.54; Ni 0.00 2.10 -0.54; Ru 0.00 0.00 -2.52; Ni -2.67 1.54 -0.57; Ni 0.00 -3.08 -0.57; Ni 2.67 1.54 -0.57; Ru -1.35 -2.34 -2.56; Ru 1.35 2.34 -2.56; Ru -1.35 2.34 -2.56; Ru 2.70 0.00 -2.56; Ru -2.70 0.00 -2.56; Ru 1.35 -2.34 -2.56"}, "saddle of the hop": {"energy_over_the_lowest_site_eV": 0.345, "place": "0.3 Å from a bridge", "nearest_neighbours_A": "2 Ni at 2.21, 1 Ni at 2.47", "height_over_the_clean_slab's_outermost_atom_A": 1.57, "most_displaced_atom_of_the_slab": "Ni, by 0.18 Å", "adatom's_Bader_charge_e": 0.0, "adatom's_Hirshfeld_moment_muB_along_the_top_layer's": 0.8, "change_in_the_work_function_eV": -0.19, "adatom's_rough_share_of_the_motion_along_the_path": 0.85, "atoms_around_the_adatom_A": "Ni 0.00 0.00 0.00; Ni 0.55 -1.44 -1.58; Ni -0.97 1.20 -1.58; Ni 1.68 0.97 -1.52; Ni -2.10 -1.21 -1.52; Ru -0.89 -0.51 -3.54; Ni 0.45 3.37 -1.56; Ni 3.14 -1.30 -1.56; Ru 0.46 1.82 -3.56; Ru 1.81 -0.52 -3.56; Ni -0.88 -3.64 -1.56; Ni -3.59 1.06 -1.56"}, "saddle of the exchange": {"energy_over_the_lowest_site_eV": 0.426, "nearest_neighbours_A": "2 Ni at 2.14, 1 Ni at 2.15", "height_over_the_clean_slab's_outermost_atom_A": 0.73, "most_displaced_atom_of_the_slab": "Ni, by 0.50 Å", "adatom's_Bader_charge_e": 0.0, "adatom's_Hirshfeld_moment_muB_along_the_top_layer's": 0.7, "change_in_the_work_function_eV": 0.08, "adatom's_rough_share_of_the_motion_along_the_path": 0.72, "atoms_around_the_adatom_A": "Ni 0.00 0.00 0.00; Ni 0.00 -2.04 -0.66; Ni -1.76 1.03 -0.67; Ni 1.76 1.03 -0.67; Ru 1.33 -0.76 -2.64; Ru -1.33 -0.76 -2.64; Ru 0.00 1.55 -2.65; Ni -2.68 -1.54 -0.69; Ni 2.68 -1.54 -0.70; Ni 0.00 3.11 -0.69; Ru 0.00 -3.13 -2.74; Ru -2.72 1.58 -2.74; Ru 2.72 1.58 -2.74"}, "other site 1": {"energy_over_the_lowest_site_eV": 0.292, "place": "an fcc hollow (above no atom of the second layer)", "nearest_neighbours_A": "3 Ni at 2.23", "height_over_the_clean_slab's_outermost_atom_A": 1.41, "most_displaced_atom_of_the_slab": "Ni, by 0.20 Å", "adatom's_Bader_charge_e": -0.01, "adatom's_Hirshfeld_moment_muB_along_the_top_layer's": 0.83, "change_in_the_work_function_eV": -0.12, "atoms_around_the_adatom_A": "Ni 0.00 0.00 0.00; Ni 1.51 0.87 -1.39; Ni 0.00 -1.75 -1.39; Ni -1.51 0.87 -1.39; Ni 2.66 -1.53 -1.39; Ni 0.00 3.07 -1.39; Ni -2.66 -1.53 -1.39; Ru 1.34 -0.78 -3.38; Ru 0.00 1.55 -3.38; Ru -1.35 -0.78 -3.38"}}, "clean_surface": {"work_function_eV": {"PBEsol": 4.9, "r²SCAN+rVV10": 4.56, "RPBE": 4.54}, "top_layer's_d_band_centre_from_the_Fermi_level_eV": {"PBEsol": {"Ni": -1.23}}, "largest_Hirshfeld_moment_of_an_atom_muB": {"PBEsol": 0.25, "r²SCAN+rVV10": 0.83, "RPBE": 0.46}}, "free_atom": {"moment_muB": {"PBEsol": 2.0, "r²SCAN+rVV10": 2.0, "RPBE": 2.0}}, "notes_on_the_results": {"doubts": ["At the lowest site the atom lies at least partly within the top layer, so it is no ordinary adatom, and a hop's barrier includes its climb out.", "For the clean slab, the program warned in r²SCAN+rVV10 that it couldn't confirm the electronic state as the lowest."]}, "run_times": ["r²SCAN+rVV10 relaxation of a bulk metal in the DFT code (2 atoms): 12 s on 8 vCPUs (AMD EPYC).", "r²SCAN+rVV10 relaxation of a clean slab (64 atoms): 587 s on 16 vCPUs (AMD EPYC).", "PBEsol relaxation of a bulk metal in the DFT code (2 atoms): 8 s on 8 vCPUs (AMD EPYC).", "PBEsol relaxation of a clean slab, 2 runs (64 atoms): 59 to 303 s each on 16 vCPUs (AMD EPYC).", "search for sites and paths on the learned potential PET-OMat-S v1.0.0 (65 atoms): 145 s on 8 vCPUs (AMD EPYC).", "PBEsol single points that steer the search in the DFT code, 5 runs (65 atoms): 460 to 783 s each on 16 vCPUs (AMD EPYC 9755, Intel Xeon, Intel Xeon 6975P-C).", "search for sites and paths on the learned potential PET-MAD-S v1.6.0, corrected to the DFT points so far, 4 runs (65 atoms): 223 to 362 s each on 8 vCPUs (AMD EPYC, Intel Xeon).", "PBEsol points that settle a minimum, and its search for lower states, in the DFT code, 2 runs (65 atoms): 511 to 522 s each on 16 vCPUs (AMD EPYC, Intel Xeon 6975P-C).", "PBEsol points that settle a saddle, and its search for lower states, in the DFT code, 2 runs (65 atoms): 559 to 728 s each on 16 vCPUs (AMD EPYC, Intel Xeon 6975P-C).", "PBEsol single point of a clean slab, with the search for lower states, in the DFT code (64 atoms): 292 s on 16 vCPUs (AMD EPYC).", "PBEsol states of a free atom in the DFT code (1 atoms): 58 s on 8 vCPUs (AMD EPYC).", "PBEsol single points for the adatom's vibrations in the DFT code, 2 runs (65 atoms): 281 to 696 s each on 16 vCPUs (AMD EPYC, AMD EPYC 9755).", "r²SCAN+rVV10 single point of a clean slab, with the search for lower states, in the DFT code (64 atoms): 541 s on 16 vCPUs (AMD EPYC).", "r²SCAN+rVV10 states of a free atom in the DFT code (1 atoms): 150 s on 8 vCPUs (AMD EPYC).", "r²SCAN+rVV10 points that settle a minimum, and its search for lower states, in the DFT code, 2 runs (65 atoms): 613 to 1,629 s each on 16 vCPUs (AMD EPYC, Intel Xeon 6975P-C).", "r²SCAN+rVV10 points that settle a saddle, and its search for lower states, in the DFT code, 2 runs (65 atoms): 1,163 to 2,010 s each on 16 vCPUs (AMD EPYC, Intel Xeon).", "RPBE relaxation of a bulk metal in the DFT code (2 atoms): 8 s on 8 vCPUs (AMD EPYC).", "RPBE relaxation of a clean slab, 2 runs (64 atoms): 37 to 216 s each on 16 vCPUs (AMD EPYC).", "RPBE single point of a clean slab, with the search for lower states, in the DFT code (64 atoms): 198 s on 16 vCPUs (AMD EPYC).", "RPBE states of a free atom in the DFT code (1 atoms): 18 s on 8 vCPUs (AMD EPYC).", "RPBE points that settle a minimum, and its search for lower states, in the DFT code, 2 runs (65 atoms): 896 to 1,188 s each on 16 vCPUs (Intel Xeon, Intel Xeon 6975P-C).", "RPBE points that settle a saddle, and its search for lower states, in the DFT code, 2 runs (65 atoms): 408 to 588 s each on 16 vCPUs (AMD EPYC, Intel Xeon)."]}